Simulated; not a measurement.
{"material": "amorphous SiO₂/largely crystalline HfO₂ with an oxide layer of 50% Cs and 50% Sc", "family": "dipole layers between amorphous silica and largely crystalline hafnia", "design": {"dopant": "Cs", "codopant": "Sc", "share": 50}, "added_cations_1e14_per_cm2": {"Cs": 3.63, "Sc": 3.63}, "method": "Learned potentials made this structure. NEP89 quenched the two films, and PET-MAD relaxed them, and then, with every mass set to 25 u, melted the middle of the stack at 5000 K, held it at 3200 K for 4.5 ps, cooled it to 1400 K in 9 ps and then to 100 K, and relaxed it. r²SCAN in our DFT code at 500 eV (PAW, Γ point, dipole correction) then relaxed it for up to 12 steps, towards 0.12 eV/Å. Atoms tagged 0 stayed where the potentials put them, and those tagged 2 moved as one body. The undoped stacks' and crystalline oxides' values were calculated beforehand in our DFT code, with the same PAW files. A threshold shift is the vacuum step of a blank, which is the same stack with a layer of HfO₂, less this stack's.", "check_against_measurements": {"summary": "This method missed its check against measured shifts twice. At first, against the stack with no layer, only three of La, Al, Y, Mg and Sc had the right sign, where four were asked. The blank was brought in after that, and Ti, Ta, Sr and three lanthanides were tried, the last with Y standing in for them in the melt. Differences between layers were then 0.32 V off (root mean square), where 0.25 was allowed and predicting no change gives 0.44. Against the blank, ten of the 11 shifts were too negative, and two of the three measured as positive weren't reproduced. The most negative shift was about twice the largest reported for it, and for the four new elements with negative measured shifts, differences were no better than predicting none. So the check supports a large change's direction, and not its size. Most measured doses are unknown, and two values are inferred from abstracts. The other elements, and the gap, thickness and energy, are unchecked.", "properties": {"threshold shift": {"bar": "missed, with differences between layers 0.32 V off, where 0.25 was allowed and predicting no change gives 0.44, and two of three measured positive shifts not reproduced", "least_change_taken_as_resolved": "0.75 V"}}}, "limits": "There is no silicon channel, gate metal or fixed charge, and the layer was put at the interface by hand. The potentials have no explicit long-range electrostatics. PET-MAD's energies favour large dipoles more than r²SCAN's do, so it probably exaggerates differences between layers. The slab's free faces can set its gap. The melt's height is fixed by an assumed volume for each oxide, which the added thickness mostly repeats.", "zero_of_the_shifts": "The blank only adds HfO₂ to HfO₂, which should shift nothing, yet its vacuum step lies 0.26 ± 0.05 V from that of the stack with no layer, for an unknown cause. So the zero of these shifts is unsure by about that much, and those from the blank were mostly more negative than the measured ones.", "cells": 127, "threshold_shift_V": {"mean": -1.004, "standard_error": 0.094}, "added_thickness_angstrom": {"mean": 3.021, "standard_error": 0.031}, "slab_gap_r2SCAN_plus_HSE06_opening_eV": {"mean": 4.598, "standard_error": 0.058}, "energy_per_cation_from_crystalline_oxide_eV": {"mean": -0.905, "standard_error": 0.031}, "single_cells_shifts_V": [-0.88, -1.94, 0.11, -2.38, -2.78, 0.49, -0.67, -0.7, -2.05, 0.08, -0.45, -0.67, -1.2, 0.84, 0.18, -1.08, -3.04, -0.34, -0.28, -1.95, -0.7, -0.21, 0.04, -1.97, -0.73, -0.86, -1.37, -2.25, 0.72, -1.57, -2.63, -1.44, -0.57, -0.76, -2.81, -2.08, -1.09, -1.29, -1.07, 0.64, -0.02, -0.87, -2.95, -0.59, 0.67, 0.51, -1.7, -1.5, -1.01, -1.17, -0.05, -1.21, -2.1, 1.13, -1.28, -1.87, -0.87, -1.05, -1.85, -1.26, -0.4, -1.32, 1.07, 0.46, -0.75, -0.42, 0.11, -1.56, -0.14, -0.71, -0.95, 1.19, -1.73, -0.41, -1.74, -2.33, -1.6, -1.32, -0.55, -2.96, -0.91, 0.13, -0.81, -0.96, -0.24, 0.86, -1.87, -1.32, -0.52, -1.95, -2.58, -1.17, -1.19, -2.18, -1.01, 0.04, -1.98, -3.39, -2.26, -4.32, -2.39, -0.0, -1.53, -0.26, 1.66, -0.47, -0.32, -0.06, -1.2, -2.31, -0.33, -0.69, 0.24, -0.53, -1.97, -0.88, -2.08, -1.1, -0.44, -0.71, -1.77, 0.43, -1.69, -1.18, -3.21, -0.02, -1.28], "report": "Means over 127 cells, each ± its standard error. Learned potentials melted, quenched and relaxed them, and r²SCAN relaxed their middles further.\nLeft out: 1 because an atom of the melt reached an outer face.\nThreshold shift from the blank: −1.00 ± 0.09 V. Single cells scatter by 1.06 V, with quartiles of −1.74, −0.96 and −0.32 V.\nThat is a dipole of −0.37 ± 0.03 D for each added cation, counted positive where the hafnia's side is positive.\nFrom the stack with no layer, the shift would be −0.74 ± 0.10 V. The check against measurements didn't settle which zero is better.\nFormal ionic charges on the same atoms, with no electronic screening, would give −1.40 ± 0.32 V from the blank.\nIn 4 of the cells, HSE06 at fixed atoms moves the shift by −0.02 ± 0.03 V. That isn't included.\nNo measured shift was compared for Cs.\nMeasured with Sc alone, in other stacks: −0.05 V for a whole film of its oxide, with fixed charge taken out (Adachi et al., ECS Transactions 11(4), 157, 2007).\nCs: effective coordination number 6.3, with Cs–O bonds of 3.13 Å. Of its oxygens, 63% also bind Si and 40% Hf. Its depths have a standard deviation of 1.8 Å.\nSc: effective coordination number 4.6, with Sc–O bonds of 2.05 Å. Of its oxygens, 35% also bind Si and 64% Hf. Its depths have a standard deviation of 2.0 Å.\nAgainst the stack with no layer, Si–O–Si bridges change by +0.3 ± 0.2 a cell, and oxygens on just one Si by −0.4 ± 0.3. Against the blank, whose HfO₂ itself opens about two bridges, they change by +2.3 ± 0.2 and −4.5 ± 0.3.\nThickness added to the stack with no layer: +3.02 ± 0.03 Å. The melt was held 3.04 Å taller, by an assumed 41.9 Å³ for each added cation with its oxygen, so this thickness mostly repeats an input.\nGap of the whole slab: 4.60 ± 0.06 eV, against 5.09 in the blank. It is r²SCAN's mean of 3.62 eV, plus the 0.98 eV that HSE06 adds in 4 of the cells.\nIn r²SCAN the highest filled state lies 94% on O, with 27% in the two unmelted outer layers. In r²SCAN the lowest empty state lies 53% on O, 26% on Hf, 12% on Si, 5% on Sc, with 56% in the two unmelted outer layers. A state's shares are as our DFT code divides it among the atoms, and another division would give other shares.\nEnergy to take in a cation from Cs₂O (space group 166, relaxed in r²SCAN in VASP) and Sc₂O₃ (space group 206, relaxed in r²SCAN in VASP): −0.91 ± 0.03 eV. It includes what the fast quench leaves in the glass.\nr²SCAN's root mean square force on the melted atoms was 0.27 eV/Å before it relaxed them. The largest force left in a cell has a median of 0.10 eV/Å, and is at most 1.96.", "run_times": ["melt and quench of 2 cells with the learned potential PET-MAD, 64 runs (160 atoms): 2,066 to 4,854 s each on 4 vCPUs (AMD EPYC, Intel Xeon).", "r²SCAN relaxation in our DFT code, 127 runs (160 atoms): 124 to 1,353 s each on 16 vCPUs (AMD EPYC, Intel Xeon).", "HSE06 single point in our DFT code, 4 runs (160 atoms): 469 to 1,361 s each on 16 vCPUs (AMD EPYC, Intel Xeon)."]}